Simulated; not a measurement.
{"formula": "Cr3Se4", "space_group": "P-3m1", "property": "plasma frequency and Fermi velocity", "method": {"name": "r²SCAN+rVV10", "program": "The DFT code and BoltzTraP2 26.3.1", "known_error": "In our tests on 28 metals, its plasma frequencies missed the measured ones by 13% in the median and were mostly too high, most of all in the magnets Fe and FeSn, at 1.7 and 2.6 times the measured."}, "notes": ["BoltzTraP2 interpolated the bands from 1230 irreducible k-points. The sums over the Fermi surface are at 300 K, without spin–orbit coupling. The plasma frequency is Drude's, unscreened. All electrons are taken to have one mean free path λ, which isn't calculated. Correlations that make electrons heavier are left out.", "These are the figures of the magnetic order that is given, and can change much with that order.", "The remaining notes are on the crystal's structure and ground state.", "Without a U, r²SCAN+rVV10 can turn an insulating sulfide or selenide with moments into a metal, as r²SCAN did GaV₄S₈ in our tests, though most such metals had no gap in HSE06 either.", "r²SCAN+rVV10 can give a metal moments that are too large, or that the real one lacks, and can choose the wrong order.", "r²SCAN's large moments on Cr made several metals' volumes over 5% too large in our tests."], "caution": "The crystal's structure or ground state is in some doubt; see the notes after the results.", "structure": {"cell": {"a": 3.664, "c": 11.931}, "sites": [["Cr", "1a", 0, 0, 0], ["Cr", "2c", 0, 0, 0.2666], ["Se", "2d", "1/3", "2/3", 0.1295], ["Se", "2d", "1/3", "2/3", 0.626]], "relaxed_in": "r²SCAN+rVV10", "starting_structure": "a calculated one from the Alexandria database"}, "values": {"plasma_frequency_eV": 1.49, "rms_fermi_velocity_1e5_m_per_s": 2.27, "resistivity_times_mean_free_path_1e-16_ohm_m2": 55.6, "lowest_plasma_frequency_eV": 1.02, "highest_plasma_frequency_eV": 1.68, "resistivity_times_mean_free_path_along_best_axis_1e-16_ohm_m2": 45.1, "resistivity_times_mean_free_path_along_worst_axis_1e-16_ohm_m2": 104, "spin_polarisation_of_current_percent": 100}, "ground_state": {"method": "r²SCAN+rVV10", "program": "dft", "energy_above_hull_meV_per_atom": 67, "magnetic_order": "ferromagnetic"}, "notes_on_the_results": {"notes": ["The plasma frequency is 1.68 eV in the ab plane and 1.02 along c, with a root mean square of 1.49.", "The resistivity times λ is 45.1 × 10⁻¹⁶ Ω m² in the ab plane and 104 along c, with a harmonic mean of 55.6.", "The mean plasma frequency is 1.49 eV for the majority spin and 0.00 eV for the minority spin, which add in squares. In these sums the two spins have 0.33 and 0.00 states per eV and atom. With one relaxation time, the current's spin polarisation is 100%, in favour of the majority spin.", "The remaining notes are on the crystal's structure and ground state.", "The crystal lies 67 meV per atom above another structure of this formula, one from the Materials Project in space group C2/m.", "The Cr ions lie on a symmetry axis and, by a rough count from the net moment, may have their d level partly filled, and no run started from a Jahn–Teller distortion that alternates from ion to ion. So r²SCAN+rVV10 could have missed a gap that needs such a distortion, or an order of the orbitals or charges."]}, "run_times": {"this_property": ["r²SCAN+rVV10 single point with band energies, 8 runs (7 atoms, 882 k-points, spin-polarised): from 10 s (bands at 77 k-points) to 38 s (bands at 615 k-points) on 16 vCPUs, summing to 2.3 min.", "BoltzTraP2, band interpolation and Boltzmann transport, 4 runs (7 atoms): from 3 s (5 bands, 77 irreducible k-points) to 10 s (6 bands, 1,230 irreducible k-points) on 4 vCPUs (AMD EPYC), summing to 20 s.", "Together these used 38 vCPU-minutes."]}}